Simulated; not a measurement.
{"formula": "SiS2", "space_group": "Ibam", "property": "electronic permittivity and Born charges", "method": {"name": "HSE06 perturbation theory, with the ions held, on the structure from r²SCAN+rVV10", "program": "dft", "known_error": "In our tests of HSE06 on 19 crystals without moments, the electronic permittivity was typically 2% from the measured one, and at worst 35% too low."}, "notes": ["The indices and the reflectance, at normal incidence, hold well below the gap and above the vibrations, and the polarisability is by Clausius and Mossotti's relation. A single permittivity is a mean over directions, and the single index and the reflectance follow from the mean electronic permittivity. The principal indices are listed lowest first, and the birefringence is their spread.", "Tensors have x along a and y in the plane of a and b, and a Born tensor is that of the atom at its site's listed position, with a row for each direction of the field.", "The structure's stability wasn't tested in HSE06.", "The remaining notes are on the crystal's structure and ground state.", "The crystal lies 7 meV per atom above another structure of this formula, one from the Materials Project in space group P2_1/c, whose strongest bonds, judged by their lengths, form layers.", "A real form can lie above another if it is made at high pressure or temperature. DFT can also misrank two forms, as r²SCAN puts rutile above anatase, and hcp Co above bcc.", "The gap in r²SCAN+rVV10 is typically 20 to 30% too narrow, by our tests."], "structure": {"cell": {"a": 5.538, "b": 9.543, "c": 5.524}, "sites": [["Si", "4a", 0, 0, 0.25], ["S", "8j", 0.2109, 0.1184, 0]], "relaxed_in": "r²SCAN+rVV10", "starting_structure": "a measured one from the Crystallography Open Database"}, "values": {"electronic_permittivity": 3.84, "refractive_index": 1.96, "principal_refractive_indices": [1.824, 1.864, 2.175], "birefringence": 0.35, "reflectance_below_the_gap": 0.105, "electronic_polarisability_Å3_per_formula_unit": 8.48, "electronic_permittivity_tensor": [[3.33, 0, 0], [0, 3.47, 0], [0, 0, 4.73]], "born_charges_e": [{"site": "Si", "mean": 2.4, "tensor": [[1.47, 0, 0], [0, 1.53, 0], [0, 0, 4.21]]}, {"site": "S", "mean": -1.2, "tensor": [[-0.73, -0.33, 0], [-0.4, -0.77, 0], [0, 0, -2.1]]}]}, "ground_state": {"method": "r²SCAN+rVV10", "program": "dft", "energy_above_hull_meV_per_atom": 7, "magnetic_order": "none"}, "run_times": {"this_property": ["HSE06 single point (6 atoms, 16 k-points): 9 s on 16 vCPUs (Intel Xeon).", "HSE06 DFPT permittivity and Born charges with their ground state (6 atoms, 16 k-points): 90 s on 16 vCPUs (Intel Xeon).", "HSE06 DFPT permittivity and Born charges with their ground state (6 atoms, 75 k-points, 144-point k-mesh for the field's response in a reduced basis, 3×3×3 k-mesh for the exact exchange in that response): 24 min on 32 vCPUs (AMD EPYC).", "Together these used 13 vCPU-hours."]}}